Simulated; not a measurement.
{"formula": "Ag4PdF7", "space_group": "P1", "property": "band gap and magnetic moments under pressure", "method": {"name": "r²SCAN, from cells of slightly less and more volume with the shape and atoms relaxed, at 0 K", "program": "dft", "known_error": "In our tests of r²SCAN on nine mostly stiff crystals without moments, the gap's dE/d ln V was on average 1.0 eV from the measured one and its dE/dP 7 meV per GPa, though a soft crystal's error per GPa can be many times that, and those tests say nothing of a magnet's slopes."}, "notes": ["The remaining notes are on the crystal's structure and ground state.", "r²SCAN can choose the wrong magnetic order, or give one to a crystal that really has none."], "caution": "Some of these results are doubtful; see the notes after them.", "values": {"gap_slope_with_pressure_meV_per_GPa": null, "gap_slope_with_log_volume_eV": null, "least_direct_gap_slope_with_log_volume_eV": -0.13, "log_moment_slope_with_log_volume": 0.36, "hydrostatic_bulk_modulus_GPa": 62.7}, "structure": {"cell": {"a": 3.258, "b": 5.767, "c": 9.693, "alpha": 72.96, "beta": 81.81, "gamma": 83.55}, "sites": [["Ag", "1a", 0, 0, 0], ["Ag", "1a", 0.0721, 0.5686, 0.8119], ["Ag", "1a", 0.3186, 0.8503, 0.3872], ["Ag", "1a", 0.6452, 0.4347, 0.184], ["Pd", "1a", 0.6856, 0.211, 0.6048], ["F", "1a", 0.1483, 0.4775, 0.5658], ["F", "1a", 0.2242, 0.9471, 0.6417], ["F", "1a", 0.3614, 0.1584, 0.1388], ["F", "1a", 0.5274, 0.678, 0.9733], ["F", "1a", 0.5933, 0.2394, 0.8202], ["F", "1a", 0.7556, 0.1856, 0.3901], ["F", "1a", 0.9366, 0.6956, 0.2447]], "relaxed_in": "r²SCAN", "starting_structure": "a calculated one from the Alexandria database"}, "ground_state": {"method": "r²SCAN", "program": "dft", "energy_above_hull_meV_per_atom": 33, "band_gap_eV": 0.42, "magnetic_order": "ferrimagnetic", "kind_of_order_is_decided_in_this_method": false}, "notes_on_the_results": {"notes": ["With 2% less and more volume (steps of 0.02 in ln V), and the shape and atoms relaxed, in the same magnetic order, the pressure changes by +1.30 and −1.21 GPa, which is a bulk modulus of 62.7 GPa. Each 1% of volume changes a by 0.48%, b by 0.32% and c by 0.12%, and the angles too.", "The r²SCAN gap changes by −46 meV when squeezed and by +23 meV when stretched. Those make no single slope. The squeezed side alone gives a dE/d ln V of 2.28 eV and the stretched side 1.14, and neither counts as a result.", "The least direct gap changes by +3 meV when squeezed and by −2 meV when stretched, so its dE/d ln V is −0.13 eV and its dE/dP is 2.1 meV per GPa.", "The integral of the spin density's size, which is 0.23 μB per atom, changes by −0.76% when squeezed and by +0.66% when stretched, so d ln m/d ln V is 0.36. The net moment doesn't change.", "A slope of under 1 eV in the volume is within the method's error, so even its sign is unsure.", "The remaining notes are on the crystal's structure and ground state.", "The crystal's relaxation began in space group Cm with 12 atoms in the primitive cell, and didn't keep that symmetry.", "The magnetic order is undecided, since the lowest states are too close to rank with confidence.", "The gap depends on the order: in r²SCAN and on the same k-points, another state, with opposed spins and no net moment, has a gap that is 0.12 eV wider.", "Without a U, the gap in r²SCAN of a compound with moments on an open d shell can be several times too narrow."]}, "run_times": {"this_property": ["r²SCAN relaxation in a fixed cell, 11 runs (48 atoms, 72 k-points, spin-polarised): from 2.8 min (1 step) to 10 min (6 steps) on 16 vCPUs (AMD EPYC), summing to 77 min.", "r²SCAN single point, 3 runs (12 atoms, 240 k-points, spin-polarised): 28 to 39 s each on 16 vCPUs (AMD EPYC), summing to 99 s.", "r²SCAN single point with band energies, 3 runs (12 atoms, 240 k-points, bands at 126 k-points, spin-polarised): 39 to 55 s each on 16 vCPUs (AMD EPYC), summing to 2.2 min.", "Together these used 21 vCPU-hours."]}}